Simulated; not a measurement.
{"formula": "AuZnSn2", "space_group": "R3m", "property": "orbital make-up of the electronic states", "method": {"name": "r²SCAN, with Löwdin's projections of the states", "program": "our DFT code", "known_error": "In our tests on 61 crystals, our DFT code and VASP agreed within 0.05 eV on a centre and 1 point on a share nine times in ten, but another choice of orbitals often changes a share by 10 to 60% of itself, and typically moves a centre by 0.1 eV, or by 0.3 for an early metal's d and 0.7 for a metal's p."}, "notes": ["Our DFT code projects the states on free atoms' orbitals, made orthogonal by Löwdin's method, and our own script averages over energy, so counts and shares are approximate.", "A shell's centre is the mean energy of the middle 80% of its filled states, over all its element's atoms, and its marks are the means around their 10% and 90% points. Its count includes its share of the bonds, so a formally empty shell has one too.", "In our tests against measurement (in arXiv:1505.05245 and arXiv:2007.11150), r²SCAN put the d states of Zn and Cd 1.6 to 3.2 eV too high.", "Energies are from the Fermi level, and states are counted down to −12 eV, or −17 for Zn 3d, Sn 5s and Sn 5p. A shell may have gaps between its marks, so its centre is a mean and needn't be a level. Weight in a distant band can pull a mark far out, and the centre too.", "Densities of states are of both spins, and are converged to about 5%, except beside narrow peaks and in dips. Those at the Fermi level are averaged over about 0.1 eV, so beside a steep edge they take in its tail.", "The rest of the states lies in shells that aren't named, such as most elements' outer s, or in no orbital, as between the atoms. Most metals' empty p shells aren't projected on, so their neighbours' counts and shares take in part of that weight.", "These states are calculated without spin–orbit coupling, which would split Au 5d and Sn 5p.", "The remaining notes are on the crystal's structure and ground state.", "r²SCAN puts grey tin, the reference for Sn, about 0.1 eV per atom too far below white tin, the metal (against the real difference in Mehl et al., arXiv:2010.07168). So a metal's formation energy can be about 0.1 eV too high for each Sn atom, as our fit to measured intermetallics also finds, with a wide scatter. That changes its energy above the hull only where elemental Sn is a competing phase."], "values": {"filled_shells": {"Au 5d": {"electrons_per_atom": 9.7, "centre_eV": -5.01, "lower_mark_eV": -6.7, "upper_mark_eV": -3.8}, "Zn 3d": {"electrons_per_atom": 10.0, "centre_eV": -7.67, "lower_mark_eV": -8.0, "upper_mark_eV": -6.9}, "Sn 5s": {"electrons_per_atom": 1.7, "centre_eV": -6.79, "lower_mark_eV": -9.5, "upper_mark_eV": -2.2}, "Sn 5p": {"electrons_per_atom": 2.7, "centre_eV": -2.97, "lower_mark_eV": -7.5, "upper_mark_eV": -0.5}}, "states_at_the_fermi_level_per_eV_per_atom": 0.4, "mean_states_per_eV_per_atom_in_ranges_from_the_fermi_level": {"−1.5 to 0 eV": 0.44, "−0.3 to 0 eV": 0.43, "0 to 0.3 eV": 0.39, "0 to 1.5 eV": 0.38}, "shares_at_the_fermi_level_percent": {"Sn 5p": 68, "Sn 5s": 8, "Au 5d": 5, "Zn 3d": 1, "the rest": 18}, "states_at_the_fermi_level_per_eV_per_atom_of_its_element": {"Au 5d": 0.082, "Zn 3d": 0.01, "Sn 5s": 0.068, "Sn 5p": 0.54}}, "structure": {"cell": {"a": 4.23, "c": 17.775}, "sites": [["Au", "3a", 0, 0, 0], ["Zn", "3a", 0, 0, 0.2849], ["Sn", "3a", 0, 0, 0.5408], ["Sn", "3a", 0, 0, 0.7474]], "relaxed_in": "r²SCAN", "starting_structure": "a calculated one from the Alexandria database"}, "ground_state": {"method": "r²SCAN", "program": "our DFT code", "energy_above_hull_meV_per_atom": 144, "magnetic_order": "none"}, "notes_on_the_results": {"notes": ["Within 1.5 eV of the Fermi level the density of states, per eV and atom and averaged over about 0.1 eV, is highest (0.48) at +1.20 eV. Within 1.5 eV of the Fermi level it is lowest (0.30) at +0.75 eV.", "The remaining notes are on the crystal's structure and ground state.", "The crystal's relaxation began in space group Cm with 4 atoms in the primitive cell, and ended within 0.03 Å of the higher symmetry of space group R3m."]}, "run_times": {"this_property": ["Our DFT code, r²SCAN single point with density of states (4 atoms, 11×11×11 k-mesh, 19×19×19 k-mesh for the density of states): 90 s on 16 vCPUs (Intel Xeon)."]}}